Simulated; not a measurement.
{"formula": "ScInS2", "space_group": "P6_3/mmc", "property": "surface energy and band edges", "of": {"face": "(0 0 0 1)", "termination": "half a plane of In, with S at 2.28 Å beneath it as cut"}, "method": {"name": "r²SCAN on a slab, with HSE06 for the band edges that are marked so", "program": "dft", "known_error": "In our tests on ten faces, ionisation energies were on average 0.4 eV off in HSE06 and 0.8 in r²SCAN, and up to 1.1 and 1.7 too low (MgO), and seven faces' affinities 0.3 and 0.4 eV off on average, and up to 0.9 and 1.2; the surface energy is untested."}, "notes": ["The cut leaves half of one plane on each side, and a face that ends in a whole plane can have very different values.", "The cut breaks 24.8 In–S (3.14 Å) bonds per nm², besides 16.5 In–In (3.74 Å) contacts, for the two new faces together.", "The slab is bare and stoichiometric. A learned potential (PET-OMat) chose its cut and starting positions, from which r²SCAN relaxed it, with its middle held. A reconstruction may have been missed."], "caution": "Some of these results are doubtful; see the notes after them.", "structure": {"cell": {"a": 3.738, "c": 14.89}, "sites": [["Sc", "2a", 0, 0, 0], ["In", "2c", "1/3", "2/3", 0.25], ["S", "4f", "1/3", "2/3", 0.5967]], "relaxed_in": "r²SCAN", "starting_structure": "a calculated one, made by putting other elements into a structure from the Materials Project or the Crystallography Open Database and relaxing it with the learned potential PET-OMat", "slab": {"atoms": 32, "thickness_A": 29.8, "surface_cell": {"a": 3.74, "b": 6.47, "gamma": 90.0}}}, "values": {"surface_energy_J_per_m2": 0.068, "ionisation_energy_eV": 4.21, "electron_affinity_eV": 3.53, "ionisation_energy_hse06_eV": 4.31, "electron_affinity_hse06_eV": 3.39, "gap_at_face_eV": 0.67, "tensile_surface_stress_averaged_over_directions_N_per_m": 0.2, "outer_atoms_move_out_from_slab_middle_A": {"In": -0.42}}, "ground_state": {"method": "r²SCAN", "program": "dft", "energy_above_hull_meV_per_atom": 42, "magnetic_order": "none"}, "notes_on_the_results": {"notes": ["The face is weakly bound and r²SCAN lacks long-range dispersion forces, so its surface energy may be too low.", "The remaining notes are on the crystal's structure and ground state.", "At its size, the gap in r²SCAN is typically 20 to 40% too narrow, by our tests, and can be under half the real one."]}, "run_times": {"this_property": ["The learned potential PET-OMat, first guess at the structure, which DFT may not use (8 atoms): 8 s on 4 vCPUs (Intel Xeon).", "The learned potential PET-OMat, screening and relaxations of candidate slabs (at most 128 atoms, 13 faces): 4.3 min on 16 vCPUs (Intel Xeon).", "r²SCAN relaxation in a fixed cell (16 atoms, 24 k-points, cell with vacuum, 4 steps): 31 s on 4 vCPUs (Intel Xeon).", "r²SCAN single point, 2 runs (16 atoms): 20 s (120 k-points) and 37 s (40 k-points, cell with vacuum) on 4 vCPUs (Intel Xeon).", "r²SCAN relaxation in a fixed cell (32 atoms, 24 k-points, cell with vacuum, 5 steps): 26 s on 16 vCPUs (AMD EPYC).", "r²SCAN single point (32 atoms, 40 k-points, cell with vacuum): 21 s on 16 vCPUs (AMD EPYC).", "r²SCAN single point (16 atoms, 15 k-points, cell with vacuum): 14 s on 4 vCPUs (AMD EPYC).", "r²SCAN single point with band energies (32 atoms, 40 k-points, bands at 26 k-points, cell with vacuum): 39 s on 16 vCPUs (AMD EPYC).", "r²SCAN single point with band energies, 2 runs (8 atoms, bands at 1 k-point): 6 s (98 k-points) and 6 s (128 k-points) on 4 vCPUs (Intel Xeon).", "HSE06 single point with band energies (8 atoms, 98 k-points, bands at 4 k-points): 21 s on 16 vCPUs (AMD EPYC).", "HSE06 single point (16 atoms, 15 k-points, cell with vacuum): 18 s on 16 vCPUs (AMD EPYC).", "Together these used 1.8 vCPU-hours."]}}